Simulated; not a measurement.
{"formula": "SrCaY4S8", "space_group": "R3m", "property": "effective masses", "method": {"name": "r²SCAN+rVV10 without spin–orbit coupling or phonons, as the bare bands' conductivity masses, averaged over each edge's carriers at 300 K", "program": "The DFT code and BoltzTraP2 26.3.1", "known_error": "In our tests against HSE06 with spin–orbit coupling, r²SCAN's mean masses were 8% off for the electrons of 12 semiconductors and 13% off for the holes of nine, which were mostly too light."}, "notes": ["A carrier's mass is the harmonic mean over directions.", "The distance to the next band is the least at one k-point, among the states within 0.1 eV of the edge.", "Coordinates of k are in the reciprocal axes of the conventional cell.", "The remaining notes are on the crystal's structure and ground state.", "The gap in r²SCAN+rVV10 is typically 20 to 30% too narrow, by our tests."], "values": {"electron_mass_mₑ": 0.63, "electron_masses_by_direction_mₑ": {"in the ab plane": 0.62, "along c": 0.65}, "electron_density_of_states_mass_mₑ": 1.0, "effective_density_of_conduction_states_at_300_K_per_cm3": 2.6e+19, "conduction_bottom_at": "Γ", "distance_to_the_next_conduction_band_eV": 0.0, "hole_mass_mₑ": 1.7, "hole_masses_by_direction_mₑ": {"in the ab plane": 2.9, "along c": 0.96}, "hole_density_of_states_mass_mₑ": 5.2, "effective_density_of_valence_states_at_300_K_per_cm3": 2.9e+20, "valence_top_at": "zone-boundary point k = (0, 0.5, 1)", "distance_to_the_next_valence_band_eV": 0.03}, "structure": {"cell": {"a": 8.092, "c": 20.25}, "sites": [["Sr", "3a", 0, 0, 0], ["Ca", "3a", 0, 0, 0.3748], ["Y", "3a", 0, 0, 0.6222], ["Y", "9b", 0.1698, 0.8302, 0.8313], ["S", "3a", 0, 0, 0.239], ["S", "3a", 0, 0, 0.7558], ["S", "9b", 0.1575, 0.8425, 0.0923], ["S", "9b", 0.1725, 0.8275, 0.5742]], "relaxed_in": "r²SCAN+rVV10", "starting_structure": "a calculated one from the Alexandria database"}, "ground_state": {"method": "r²SCAN+rVV10", "program": "dft", "energy_above_hull_meV_per_atom": 136, "magnetic_order": "none"}, "notes_on_the_results": {"notes": ["Two bands meet at the conduction bottom, to within 5 meV."]}, "run_times": {"this_property": ["r²SCAN+rVV10 single point with band energies (14 atoms, 3×3×3 k-mesh, bands at 19 k-points): 16 s on 4 vCPUs (AMD EPYC).", "r²SCAN+rVV10 single point with band energies, 5 runs (14 atoms, 3×3×3 k-mesh): from 15 s (bands at 133 k-points) to 30 s (bands at 320 k-points) on 16 vCPUs (AMD EPYC), summing to 1.8 min.", "BoltzTraP2, band interpolation and Boltzmann transport (14 atoms, 8 bands, 465 irreducible k-points): 11 s on 4 vCPUs (AMD EPYC).", "Together these used 30 vCPU-minutes."]}}